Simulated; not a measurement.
{"formula": "BN", "space_group": "P6_3/mmc", "property": "a dopant's or impurity's charge states, levels and formation energy", "of": {"defect": "Ce on B's site"}, "series": ["Guests on B's site in BN (P6_3/mmc)", "Ce on B's site in different crystals"], "results": {"r²SCAN+rVV10": {"method": {"name": "r²SCAN+rVV10 supercell at one k-point, searched from several starting structures in PBEsol, corrected for its size, and set against HSE06's band edges, with the energies of the states that are stable or nearly so from a larger supercell of 200 atoms", "program": "VASP 6.6.1 for the supercells and the alignment of the band edges, and our DFT code for the host's permittivities, gap in HSE06 and competing phases, with our own scripts for the search, the relaxations and the size correction", "known_error": "Levels of a 4f shell weren't checked against measurement. In r²SCAN, Eu's lay 1.1 and 2.9 eV nearer the valence band, in two crystals, than an empirical model of spectra puts them. Formation energies were checked only for 8 interstitial 3d metals in Si, and were 0.43 eV (16%) from measured ones on average, and mostly too low.", "formation_energies": "They are VASP's, all lowered by 0.02 eV, which is our DFT code's difference from it on single points at a charge of 0, each with its own elements. That is because VASP's PAW files here are lighter."}, "values": {"host_band_gap_in_HSE06_eV": 5.51, "stable_charges": [1, 0, -1], "transition_levels": [{"charges": "+1/0", "above_valence_band_eV": 2.55, "below_conduction_band_eV": 2.97}, {"charges": "0/-1", "above_valence_band_eV": 4.63, "below_conduction_band_eV": 0.89}], "formation_energy_with_fermi_level_at_valence_band_top_eV": {"+2": 2.96, "+1": 2.08, "0": 4.63, "-1": 9.26, "-2": 14.78, "-3": 21.24}, "formation_energy_with_fermi_level_in_mid_gap_eV": 4.63, "growth_for_these_energies": {"favours_the_defect": "most", "chemical_potentials_from_elements_at_0_K_eV": {"Ce": -1.67, "B": -0.91}, "in_equilibrium_with": ["solid Ce₃B₂N₄ from the Materials Project", "solid Ce₁₅B₈N₂₅ from the Materials Project"]}, "unpaired_electrons": {"+1": 0, "0": 1, "-1": 2}, "capture_of_a_carrier": {"charge_before": 1, "captures": "electron", "zero_phonon_line_eV": 2.97, "relaxation_energy_eV": 0.42, "mean_phonon_energy_meV": 115, "huang_rhys_factor": 3.6, "classical_barrier_to_nonradiative_capture_eV": 3.91, "emission_peak_if_radiative_eV": 2.55, "emission_width_at_300_K_eV": 0.52}}, "bader_charges": {"method": "Bader's partition of r²SCAN+rVV10's density in our DFT code, on VASP's structures and spins, in units of e. They are usually much smaller than formal charges.", "by_the_cell's_charge": {"+1": {"guest": 2.08, "atom_that_it_replaces": 2.31, "nearest_neighbours": [{"element": "N", "count": 3, "mean_charge": -2.0, "in_the_perfect_crystal": -2.31}]}, "0": {"guest": 1.87, "atom_that_it_replaces": 2.31, "nearest_neighbours": [{"element": "N", "count": 4, "mean_charge": -2.17, "in_the_perfect_crystal": -2.31}]}, "−1": {"guest": 1.68, "atom_that_it_replaces": 2.31, "nearest_neighbours": [{"element": "N", "count": 4, "mean_charge": -2.2, "in_the_perfect_crystal": -2.31}]}}}, "second_code": {"method": "Our DFT code repeated the stable states in r²SCAN+rVV10 as single points on VASP's structures and spins, with its own PAW files and its own energies of the elements. It then searched each for a lower electronic state, with the spin free and the atoms held. The structures, the band edges, any change in a larger supercell and any hydrogen-like estimate are taken from the first calculation, so those aren't checked.", "levels_above_valence_band": {"(+1/0)": {"VASP_eV": 2.55, "dft_eV": 2.54, "difference_as_percent_of_the_gap": 0.0}, "(0/−1)": {"VASP_eV": 4.63, "dft_eV": 4.59, "difference_as_percent_of_the_gap": -0.6}}, "formation_energy_from_the_elements_in_mid_gap": {"VASP_eV": 3.9, "dft_eV": 3.88, "difference_as_percent": -0.6}, "search_by_charge": {"+1": "It found no state more than 0.05 eV lower.", "0": "It found no state more than 0.05 eV lower.", "−1": "It found no state more than 0.05 eV lower."}}, "g0w0": {"method": "Our DFT code ran G₀W₀ from r²SCAN, without spin–orbit coupling, on the host's own cell, with a k-mesh of 6×6×2, and on the defect's closed shells, with the supercell's 96 sites and one k-point. A closed shell's quasiparticle gives the level with the atoms held, and our own code corrects that for the cell's size, taking its charge as a point. VASP's energy of the relaxation that follows is added where an electron leaves, and subtracted where one arrives. A level that takes several electrons at once is the mean of its steps. These levels weren't converged in the cell's size or checked against measurements, and a d or f level can depend strongly on the functional from which G₀W₀ starts.", "host's_gap_eV": 6.34, "levels": {"(+1/0)": {"r²SCAN+rVV10's_level_as_percent_of_HSE06's_gap": 46, "doubt": "Our DFT code warned of this quasiparticle, or it mixes several of r²SCAN's orbitals.", "G₀W₀'s_level_above_its_valence_band_eV": 2.49, "as_percent_of_its_gap": 39, "steps": [{"from_charge": 1, "to_charge": 0, "G₀W₀'s_level_with_the_atoms_held_eV": 2.86, "r²SCAN+rVV10's_relaxation_energy_eV": 0.42, "change_in_a_larger_supercell_eV": 0.04}]}}}}, "HSE06": {"method": {"name": "HSE06 supercell at one k-point, with the atoms relaxed from where r²SCAN+rVV10 left them after a search in PBEsol, and also from where the other hybrid did, and corrected for its size, with r²SCAN+rVV10's changes of energy in a larger supercell of 200 atoms", "program": "Our DFT code, after the semilocal runs in VASP 6.6.1, with our own scripts for the search, the relaxations and the size correction", "known_error": "Levels of a 4f shell weren't checked against measurement. In r²SCAN, Eu's lay 1.1 and 2.9 eV nearer the valence band, in two crystals, than an empirical model of spectra puts them."}, "values": {"host_band_gap_eV": 5.51, "stable_charges": [1, 0, -1, -2], "transition_levels": [{"charges": "+1/0", "above_valence_band_eV": 2.19, "below_conduction_band_eV": 3.33}, {"charges": "0/-1", "above_valence_band_eV": 4.93, "below_conduction_band_eV": 0.58}, {"charges": "-1/-2", "above_valence_band_eV": 5.47, "below_conduction_band_eV": 0.05}], "capture_of_a_carrier": {"charge_before": 1, "captures": "electron", "zero_phonon_line_eV": 3.33, "relaxation_energy_eV": 0.59, "mean_phonon_energy_meV": 110, "huang_rhys_factor": 5.4, "classical_barrier_to_nonradiative_capture_eV": 3.14, "emission_peak_if_radiative_eV": 2.73, "emission_width_at_300_K_eV": 0.61}}}, "DD-RSH-CAM": {"method": {"name": "DD-RSH-CAM supercell at one k-point, with the atoms relaxed from where r²SCAN+rVV10 left them after a search in PBEsol, and corrected for its size, with r²SCAN+rVV10's changes of energy in a larger supercell of 200 atoms", "program": "Our DFT code, after the semilocal runs in VASP 6.6.1, with our own scripts for the search, the relaxations and the size correction", "known_error": "Levels of a 4f shell weren't checked against measurement. In r²SCAN, Eu's lay 1.1 and 2.9 eV nearer the valence band, in two crystals, than an empirical model of spectra puts them."}, "values": {"host_band_gap_eV": 6.73, "stable_charges": [1, 0, -1, -2], "transition_levels": [{"charges": "+1/0", "above_valence_band_eV": 2.69, "below_conduction_band_eV": 4.04}, {"charges": "0/-1", "above_valence_band_eV": 5.75, "below_conduction_band_eV": 0.98}, {"charges": "-1/-2", "above_valence_band_eV": 6.34, "below_conduction_band_eV": 0.39}], "capture_of_a_carrier": {"charge_before": 1, "captures": "electron", "zero_phonon_line_eV": 4.04, "relaxation_energy_eV": 0.75, "mean_phonon_energy_meV": 110, "huang_rhys_factor": 6.8, "classical_barrier_to_nonradiative_capture_eV": 3.62, "emission_peak_if_radiative_eV": 3.29, "emission_width_at_300_K_eV": 0.68}}}}, "agreement": "The functionals r²SCAN+rVV10, HSE06 and DD-RSH-CAM agree that this defect can turn positive (a donor level) or negative (an acceptor level), but not on its charges: in r²SCAN+rVV10 it is stable at a charge of +1, 0 and −1; in HSE06 and DD-RSH-CAM at +1, 0, −1 and −2. A level counts here however deep it is, and needn't dope the crystal. Of the levels that can be compared, (+1/0) differs most: r²SCAN+rVV10, HSE06 and DD-RSH-CAM put it 46%, 40% and 40% of the way up their gaps, and differ by 6% of the gap. These results aren't independent: the hybrids start from r²SCAN+rVV10's structures and spins, or from each other's, and try no other charge, and r²SCAN+rVV10 takes HSE06's band edges.", "formation_energy_from_the_elements_in_mid_gap": {"about": "The guest comes from its element at 0 K, and any atom that it replaces returns to its own, so no compound limits their chemical potentials. The Fermi level is in the middle of HSE06's gap, and each method has its own lowest charge there. The elements have r²SCAN's structures and magnetic orders in each method, but for weak moments and moves worth under 0.05 eV, and any change that r²SCAN found in a larger supercell is added in each. Unless it's noted otherwise, the r²SCAN and rev-vdW-DF2 values are VASP's, shifted by our DFT code's difference from it on single points in r²SCAN. The HSE06 value comes from the same code and supercells as its levels, with no dispersion forces. The rev-vdW-DF2 value comes from single points in VASP on r²SCAN's structures and spins, at each charge within 0.5 eV of the lowest in r²SCAN. HSE06's and rev-vdW-DF2's formation energies haven't been checked against measurements. HSE06's value rests on elemental Ce, and a hybrid is poorly suited to a metal with partly filled d bands.", "r²SCAN+rVV10": {"program": "VASP, shifted towards our DFT code", "charge": 0, "energy_eV": 3.88}, "HSE06": {"program": "our DFT code", "charge": 0, "energy_eV": 3.54, "by_charge_with_fermi_level_at_valence_band_top_eV": {"+1": 1.35, "0": 3.54, "−1": 8.47, "−2": 13.94}}, "rev-vdW-DF2": {"program": "VASP, shifted towards our DFT code", "charge": 0, "energy_eV": 4.2}, "agreement": {"on_the_sign": "they agree", "spread_eV": 0.66, "spread_as_percent_of_the_mean_size": 17}}, "explaining_quantities": {"about": "These are for the first supercell, and the charges that came out stable, except those whose energy is only an estimate. Each functional relaxes from the last one's structure, and stops once it's predicted to gain under 8 meV more (16 in r²SCAN, after its first step), so distances may be a few hundredths of an Å off its own minimum, or still the last one's. One k-point can split bonds that should be equal, by as much as 6% for a soft centre in a narrow gap, and so a splitting of that size doesn't show a real distortion. A guest's move off its site may be false too. Orbitals are Kohn–Sham ones at the supercell's one k-point, which misses the band edges, and count from that functional's own valence-band top with no correction for the cell's charge, so they aren't transition levels. The nearest atoms needn't all be bonded.", "host_band_edges_on_r²SCAN+rVV10's_structure_with_the_mean_potentials_aligned": {"r²SCAN+rVV10": {"valence_band_top_eV": 0.0, "conduction_band_bottom_eV": 4.76}, "HSE06": {"valence_band_top_eV": -0.55, "conduction_band_bottom_eV": 4.96}}, "host_static_permittivity_in_r²SCAN_principal_values": [3.2, 6.3, 6.3], "r²SCAN+rVV10": {"moments_and_shares": "within VASP's atomic spheres", "nearest_atoms_of_the_replaced_atom_Å": {"N": [1.44, 1.44, 1.44]}, "by_charge": {"+1": {"nearest_atoms_Å": {"N": [2.11, 2.11, 2.11]}, "guest_off_its_site_Å": 1.09, "largest_move_of_a_host_atom_Å": 0.49, "the_cell's_moment_μB": 0, "highest_filled_orbital": {"eV": -0.03, "percent_on_the_guest": 12}, "lowest_empty_orbital": {"eV": 1.79, "percent_on_the_guest": 97}}, "0": {"nearest_atoms_Å": {"N": [2.21, 2.21, 2.21, 2.66]}, "guest_off_its_site_Å": 1.13, "largest_move_of_a_host_atom_Å": 0.52, "the_cell's_moment_μB": 1, "moment_on_the_guest_μB": 0.92, "highest_filled_orbital": {"eV": 3.04, "percent_on_the_guest": 96}, "lowest_empty_orbital": {"eV": 3.89, "percent_on_the_guest": 86}}, "-1": {"nearest_atoms_Å": {"N": [2.22, 2.22, 2.24, 2.62], "B": [2.74, 2.76]}, "guest_off_its_site_Å": 1.2, "largest_move_of_a_host_atom_Å": 0.55, "the_cell's_moment_μB": 2, "moment_on_the_guest_μB": 1.14, "highest_filled_orbital": {"eV": 3.61, "percent_on_the_guest": 75}, "lowest_empty_orbital": {"eV": 4.29, "percent_on_the_guest": 93}}}}, "HSE06": {"moments_and_shares": "Hirshfeld's and Voronoi's, in our DFT code", "nearest_atoms_of_the_replaced_atom_Å": {"N": [1.44, 1.44, 1.44]}, "by_charge": {"+1": {"nearest_atoms_Å": {"N": [2.07, 2.07, 2.08]}, "guest_off_its_site_Å": 1.08, "largest_move_of_a_host_atom_Å": 0.43, "the_cell's_moment_μB": 0, "highest_filled_orbital": {"eV": -0.07, "percent_on_the_guest": 3}, "lowest_empty_orbital": {"eV": 3.33, "percent_on_the_guest": 89}}, "0": {"nearest_atoms_Å": {"N": [2.18, 2.18, 2.19, 2.66]}, "guest_off_its_site_Å": 1.09, "largest_move_of_a_host_atom_Å": 0.49, "the_cell's_moment_μB": 1, "moment_on_the_guest_μB": 0.98, "highest_filled_orbital": {"eV": 2.16, "percent_on_the_guest": 92}, "lowest_empty_orbital": {"eV": 5.26, "percent_on_the_guest": 22}}, "-1": {"nearest_atoms_Å": {"N": [2.23, 2.23, 2.24, 2.59], "B": [2.74]}, "guest_off_its_site_Å": 1.18, "largest_move_of_a_host_atom_Å": 0.52, "the_cell's_moment_μB": 2, "moment_on_the_guest_μB": 1.26, "highest_filled_orbital": {"eV": 3.98, "percent_on_the_guest": 26}, "lowest_empty_orbital": {"eV": 5.42, "percent_on_the_guest": 21}}, "-2": {"nearest_atoms_Å": {"N": [2.27, 2.28, 2.48, 2.58], "B": [2.58, 2.63, 2.69, 2.83]}, "guest_off_its_site_Å": 1.25, "largest_move_of_a_host_atom_Å": 1.11, "the_cell's_moment_μB": 3, "moment_on_the_guest_μB": 1.58, "highest_filled_orbital": {"eV": 4.14, "percent_on_the_guest": 26}, "lowest_empty_orbital": {"eV": 5.29, "percent_on_the_guest": 16}}}}, "DD-RSH-CAM": {"moments_and_shares": "Hirshfeld's and Voronoi's, in our DFT code", "nearest_atoms_of_the_replaced_atom_Å": {"N": [1.44, 1.44, 1.44]}, "by_charge": {"+1": {"nearest_atoms_Å": {"N": [2.05, 2.07, 2.08]}, "guest_off_its_site_Å": 1.06, "largest_move_of_a_host_atom_Å": 0.39, "the_cell's_moment_μB": 0, "highest_filled_orbital": {"eV": -0.08, "percent_on_the_guest": 1}, "lowest_empty_orbital": {"eV": 5.44, "percent_on_the_guest": 65}}, "0": {"nearest_atoms_Å": {"N": [2.18, 2.19, 2.19, 2.63]}, "guest_off_its_site_Å": 1.08, "largest_move_of_a_host_atom_Å": 0.45, "the_cell's_moment_μB": 1, "moment_on_the_guest_μB": 0.99, "highest_filled_orbital": {"eV": 0.55, "percent_on_the_guest": 6}, "lowest_empty_orbital": {"eV": 6.48, "percent_on_the_guest": 17}}, "-1": {"nearest_atoms_Å": {"N": [2.2, 2.24, 2.24, 2.6]}, "guest_off_its_site_Å": 1.13, "largest_move_of_a_host_atom_Å": 0.53, "the_cell's_moment_μB": 2, "moment_on_the_guest_μB": 1.28, "highest_filled_orbital": {"eV": 4.25, "percent_on_the_guest": 21}, "lowest_empty_orbital": {"eV": 6.6, "percent_on_the_guest": 16}}, "-2": {"nearest_atoms_Å": {"N": [2.29, 2.3, 2.48, 2.58], "B": [2.61, 2.64, 2.66, 2.86]}, "guest_off_its_site_Å": 1.25, "largest_move_of_a_host_atom_Å": 1.12, "the_cell's_moment_μB": 3, "moment_on_the_guest_μB": 1.63, "highest_filled_orbital": {"eV": 4.52, "percent_on_the_guest": 26}, "lowest_empty_orbital": {"eV": 6.49, "percent_on_the_guest": 16}}}}}, "structure": {"host": {"relaxed_in": "r²SCAN+rVV10", "relaxed_by": "our DFT code", "cell": {"a": 2.501, "c": 6.529}, "sites": [["B", "2c", "1/3", "2/3", 0.25], ["N", "2d", "1/3", "2/3", 0.75]], "starting_structure": "a measured one from the Crystallography Open Database"}, "defect_in_r²SCAN+rVV10": {"supercell_vectors_Å": [[3.751, -6.497, 6.529], [-7.502, 0.0, 6.529], [-5.001, -8.662, 0.0]], "the_16_nearest_atoms_from_the_guest_by_charge_Å": {"+1": [["N", -0.02, 1.62, -1.35], ["N", -1.38, -0.74, -1.41], ["N", 1.38, -0.76, -1.41], ["N", -0.01, 0.04, 2.66], ["B", -1.3, -2.16, -1.35], ["B", 1.3, -2.17, -1.33], ["B", 2.56, 0.02, -1.31], ["B", 1.25, 2.25, -1.3], ["B", -2.57, 0.03, -1.32], ["B", -1.28, 2.26, -1.29], ["B", 1.27, -0.69, 2.56], ["B", -1.28, -0.69, 2.56], ["B", -0.01, 1.51, 2.56], ["N", 0.0, -2.84, -1.23], ["N", 2.49, 1.47, -1.2], ["N", -2.51, 1.48, -1.19]], "0": [["N", -1.38, -0.71, -1.57], ["N", 1.38, -0.72, -1.57], ["N", -0.02, 1.65, -1.48], ["N", 0.0, 0.07, 2.66], ["B", 1.3, -2.11, -1.43], ["B", -1.3, -2.1, -1.45], ["B", -1.27, -0.66, 2.52], ["B", 2.54, 0.04, -1.4], ["B", 1.26, -0.66, 2.54], ["B", -2.55, 0.05, -1.42], ["B", 1.23, 2.28, -1.38], ["B", -1.26, 2.29, -1.36], ["B", 0.0, 1.53, 2.52], ["N", 0.0, -2.8, -1.31], ["N", 2.49, 1.51, -1.27], ["N", -2.51, 1.51, -1.26]], "-1": [["N", -0.09, 1.59, 1.55], ["N", -1.45, -0.77, 1.5], ["N", 1.31, -0.79, 1.64], ["N", -0.08, 0.01, -2.62], ["B", 1.17, -0.71, -2.38], ["B", -0.08, 1.45, -2.35], ["B", -1.32, -0.71, -2.36], ["B", 2.47, -0.02, 1.5], ["B", 1.22, -2.18, 1.48], ["B", 1.16, 2.21, 1.48], ["B", -1.37, -2.16, 1.43], ["B", -1.33, 2.22, 1.43], ["B", -2.62, -0.01, 1.4], ["N", 2.42, 1.45, 1.4], ["N", -0.07, -2.87, 1.36], ["N", -2.58, 1.46, 1.32]]}}}, "notes": {"on all the methods": ["Charges from +2 to −3 were calculated, in a supercell of 96 atoms whose images lie 9.9 Å apart. There, at one mean-value k-point, away from Γ, VASP relaxed 64 defect structures with PBEsol, and then, with r²SCAN+rVV10, the best at each charge that the defect held. A relaxation stops, often at its first step in the second functional, once it is predicted to gain under 4 meV more in the first or 8 meV in the second (16 after its first step), and that gain is counted. One that runs out of steps may have up to 50 meV left. The size correction (after Kumagai and Oba) uses a static permittivity of 3.2 to 6.3 by axis. Of the structures in PBEsol, 40 began from random distortions, at charges of +1, 0, −1 and −2. Where PBEsol left other forms near the best there, the lowest few were relaxed in r²SCAN+rVV10 too. That stage found no clearly lower state that is counted. Since the first supercell's size can decide between close structures, one more of them, at a charge of 0, was relaxed in r²SCAN+rVV10 in a larger one too. No clearly lower state came of that.", "Only the nearest neighbours are listed, so longer bonds may be left out.", "Every value leaves out spin–orbit coupling, which in r²SCAN+rVV10 hardly changes the host's gap.", "The host was relaxed with its symmetry kept. On a coarser k-mesh that both codes took, VASP's gap with the supercell's PAW files differs from our DFT code's in HSE06 by −0.008 eV (−0.1%), and in DD-RSH-CAM by −0.008 eV (−0.1%).", "DD-RSH-CAM's share of exact exchange comes from the electronic permittivity in r²SCAN, and wasn't made self-consistent. Fitted to the screening in the random-phase approximation on r²SCAN's bands, its inverse range is 1.42 Å⁻¹.", "The search can still miss a lower structure. In 91 settled defects of a random sample, twelve further random starting structures at each charge that they held lowered the least energy at some Fermi level by over 0.1 eV in 11, in r²SCAN's first supercell. The median of those falls was 0.4 eV (17% of the gap), and the largest 1.9 eV. Counting unstable charges too, 27 of 424 states fell by over 0.1 eV. This record's values include no such further random structures.", "To scale any error here, 0.1 eV is 1.8% of this crystal's gap in HSE06. The tests and other runs of ours that the methods' notes cite mostly used earlier builds of the programs."], "on r²SCAN+rVV10": ["Aligned by the mean electrostatic potential, HSE06's valence-band top lies 0.55 eV below r²SCAN+rVV10's, and its conduction-band bottom 0.21 eV above r²SCAN+rVV10's, whose gap is 4.76 eV with the supercell's settings. Unless it is said below, a deep level stays put while those edges move, so its depth changes by that edge's shift.", "With r²SCAN+rVV10, VASP also relaxed the states that are stable or nearly so in a larger supercell, of 200 atoms whose images lie 12.5 Å apart, and corrected them likewise. That changed their energies by −0.02 eV at +1, +0.02 eV at 0, −0.05 eV at −1 and −0.30 eV at −2. The results include those changes, while the structures and the relaxation that follows a capture are the first cell's. Any other charge takes the change of the nearest one that was repeated. Counting from the valence-band top, the first cell alone gave (+1/0) at 2.50 eV; (0/−1) at 4.70 eV.", "At a charge of +1, it has 3 N at 2.11 Å, where B had 3 N at 1.44 Å, and lies 1.1 Å off the site. At a charge of 0, with one unpaired electron and 94% of the atoms' spin on one Ce, it has 4 N at 2.21 to 2.66 Å, where B had 3 N at 1.44 Å, and lies 1.1 Å off the site. At a charge of −1, with two unpaired electrons and 70% of the atoms' spin on one Ce, it has 4 N at 2.22 to 2.62 Å, where B had 3 N at 1.44 Å, and lies 1.2 Å off the site.", "At a charge of +1 the defect can capture an electron from the conduction-band bottom, which frees 2.97 eV. The atoms then move, by 1.1 amu^½ Å in mass-weighted distance, and give 0.42 eV to phonons, so the emission peaks at 2.55 eV. Of that relaxation, 0.13 eV is the correction for the cell's size, mostly for the ions' polarisation beyond it. The motion and its forces are only those within the cell. By the forces that set off that motion, the phonons' mean energy is 115 meV, and so the Huang–Rhys factor is 3.6. That makes the band 0.51 eV wide at half its height in the cold, and 0.52 eV at 300 K. The two states' parabolas cross 3.9 eV up, which is the classical barrier to capture without light. Any error in HSE06's gap passes into these energies. Stiff modes rule the phonons' mean energy, so the Huang–Rhys factor is a lower bound. This isn't the light of a transition within Ce's own d or f shells, which wasn't calculated. In our tests of an earlier version of this method in GaN, emission peaks were 0.15 to 0.9 eV too low, or 4 to 26% of its gap.", "Each layer's mean position in its plane was held, since in a supercell one defect can make whole layers slide, as it couldn't in a large crystal. Where Ce has a partly filled d or f shell, its levels are less sure, since r²SCAN misplaces such a shell. Spin–orbit coupling is left out, though it is strong in the f shell of Ce.", "N₂ is taken as no richer than at 1000 K and 1 bar, and all else is at 0 K.", "The supercell's shape and volume were held, and the strain around this Ce reaches its images, so the formation energies may be too high or too low.", "At a charge of +2, where it isn't stable, the last carriers may be the band's own, which only so small a cell holds near the defect. The size correction reaches 2.3 eV in the first supercell, so the energy at a charge of +2 and −3 is less sure. HSE06 often makes so wide a gap too narrow, by a few tenths of an eV or, in the widest, by over 2 eV, so levels may lie further from one edge or both than is given, and one just inside the true gap may be missed. The edges' error also passes into the formation energies of charged states, and of those with a shallow or localised carrier.", "The chemical potentials rest on energies at 0 K in r²SCAN+rVV10, by our DFT code, of the elements, the host and any competing phases, each relaxed within its symmetry and searched for lower magnetic states in small cells. Those phases were picked from lists of known and predicted crystals by earlier calculations and learned potentials' estimates, so one may have been missed. Unmeasured cells that seem to be only the host with a little of the guest weren't counted."], "on HSE06": ["Our DFT code then relaxed the perfect cell and eight of the defect's structures in HSE06, on the same lattice but without dispersion forces. The perfect cell's atoms hardly moved. The valence-band top is the perfect cell's highest level, moved by HSE06's step from its k-point to the true top, and the gap of 5.5 eV is HSE06's by our DFT code.", "At each structure's end our DFT code searched for a lower electronic state, with the net spin free. The atoms were held in that search, so it can miss a state that is lower only once they have moved. At a charge of −3 the state that counts is that search's, with two unpaired electrons, and lies 0.18 eV below the state with four unpaired electrons from which the search began, which is part of its gain on relaxing.", "At a charge of +2 the defect was also relaxed from the structure and spin that it has in DD-RSH-CAM, which gave the state that counts, whose gain on relaxing is from there.", "With r²SCAN+rVV10, VASP also relaxed the states that are stable or nearly so in a larger supercell, of 200 atoms whose images lie 12.5 Å apart, and corrected them likewise. That changed their energies by −0.02 eV at +1, +0.02 eV at 0, −0.05 eV at −1 and −0.30 eV at −2. HSE06 wasn't run in that cell, and its energies at those charges are given the same changes. Any other charge takes the change of the nearest one that was repeated.", "As the Fermi level rises through the gap, the defect's charge goes from +1 to 0, then −1, then −2. (+1/0) lies 2.19 eV above the valence-band top and 3.33 eV below the conduction-band bottom. (0/−1) lies 4.93 eV above the valence-band top and 0.58 eV below the conduction-band bottom. (−1/−2) lies 5.47 eV above the valence-band top and 0.05 eV below the conduction-band bottom.", "Counting from the valence-band top, the study from r²SCAN+rVV10's energies, in the same gap, has (+1/0) at 2.55 eV; (0/−1) at 4.63 eV.", "At a charge of +1, it has 3 N at 2.07 Å, where B had 3 N at 1.44 Å, and lies 1.1 Å off the site. At a charge of 0, with one unpaired electron and 97% of the atoms' spin on one Ce, it has 3 N at 2.18 Å, where B had 3 N at 1.44 Å, and lies 1.1 Å off the site. At a charge of −1, with two unpaired electrons and 63% of the atoms' spin on one Ce, it has 4 N at 2.23 to 2.59 Å, where B had 3 N at 1.44 Å, and lies 1.2 Å off the site. At a charge of −2, with three unpaired electrons and 53% of the atoms' spin on one Ce, it has 4 N at 2.27 to 2.58 Å and 3 B at 2.58 to 2.69 Å, where B had 3 N at 1.44 Å and 2 B at 2.50 Å, and lies 1.3 Å off the site, and one N atom has moved 1.1 Å off its site.", "The defect's own relaxation in HSE06 gained 0.04 eV at +2, 0.06 eV at +1, 0.05 eV at 0, 0.11 eV at −1, 0.08 eV at −2 and 0.23 eV at −3.", "At a charge of +1 the defect can capture an electron from the conduction-band bottom, which frees 3.33 eV. The atoms then move, by 1.3 amu^½ Å in mass-weighted distance, and give 0.59 eV to phonons, so the emission peaks at 2.73 eV. Of that relaxation, 0.13 eV is the correction for the cell's size, mostly for the ions' polarisation beyond it. The motion and its forces are only those within the cell. By the forces that set off that motion, the phonons' mean energy is 110 meV, and so the Huang–Rhys factor is 5.4. That makes the band 0.60 eV wide at half its height in the cold, and 0.61 eV at 300 K. The two states' parabolas cross 3.1 eV up, which is the classical barrier to capture without light. Any error in HSE06's gap passes into these energies. Stiff modes rule the phonons' mean energy, so the Huang–Rhys factor is a lower bound. This isn't the light of a transition within Ce's own d or f shells, which wasn't calculated. This hybrid's light, as it's calculated here, wasn't checked against measurement.", "Each layer's mean position in its plane was held, since in a supercell one defect can make whole layers slide, as it couldn't in a large crystal. Where Ce has a partly filled d or f shell, its levels are less sure, since its starting structures and spins come from semilocal functionals, and a hybrid too can misplace such a shell. Spin–orbit coupling is left out, though it is strong in the f shell of Ce. That near the conduction-band bottom, and at so high a charge, (−1/−2) may not lie in the gap at all, given the error of the correction for the cell's size.", "HSE06 often makes so wide a gap too narrow, by a few tenths of an eV or, in the widest, by over 2 eV, so levels may lie further from one edge or both than is given, and one just inside the true gap may be missed."], "on DD-RSH-CAM": ["Our DFT code then relaxed the perfect cell and eight of the defect's structures in DD-RSH-CAM, on the same lattice but without dispersion forces. The perfect cell's atoms hardly moved. The valence-band top is the perfect cell's highest level, moved by DD-RSH-CAM's step from its k-point to the true top, and the gap of 6.7 eV is DD-RSH-CAM's by our DFT code. DD-RSH-CAM's share of exact exchange falls from 100% at short range to 26% at long range, which is the inverse of the crystal's electronic permittivity, and is half way between at 0.3 Å.", "At each structure's end our DFT code searched for a lower electronic state, with the net spin free. The atoms were held in that search, so it can miss a state that is lower only once they have moved. For the states that count it found none more than 0.03 eV lower.", "With r²SCAN+rVV10, VASP also relaxed the states that are stable or nearly so in a larger supercell, of 200 atoms whose images lie 12.5 Å apart, and corrected them likewise. That changed their energies by −0.02 eV at +1, +0.02 eV at 0, −0.05 eV at −1 and −0.30 eV at −2. DD-RSH-CAM wasn't run in that cell, and its energies at those charges are given the same changes. Any other charge takes the change of the nearest one that was repeated.", "As the Fermi level rises through the gap, the defect's charge goes from +1 to 0, then −1, then −2. (+1/0) lies 2.69 eV above the valence-band top and 4.04 eV below the conduction-band bottom. (0/−1) lies 5.75 eV above the valence-band top and 0.98 eV below the conduction-band bottom. (−1/−2) lies 6.34 eV above the valence-band top and 0.39 eV below the conduction-band bottom.", "Counting from the valence-band top, the study from r²SCAN+rVV10's energies, in HSE06's gap of 5.5 eV, has (+1/0) at 2.55 eV; (0/−1) at 4.63 eV. That puts (+1/0) 2.97 eV and (0/−1) 0.89 eV below HSE06's conduction-band bottom.", "At a charge of +1, it has 3 N at 2.05 to 2.08 Å, where B had 3 N at 1.44 Å, and lies 1.1 Å off the site. At a charge of 0, with one unpaired electron and 99% of the atoms' spin on one Ce, it has 4 N at 2.18 to 2.63 Å, where B had 3 N at 1.44 Å, and lies 1.1 Å off the site. At a charge of −1, with two unpaired electrons and 64% of the atoms' spin on one Ce, it has 4 N at 2.20 to 2.60 Å, where B had 3 N at 1.44 Å, and lies 1.1 Å off the site. At a charge of −2, with three unpaired electrons and 54% of the atoms' spin on one Ce, it has 4 N at 2.29 to 2.58 Å and 3 B at 2.61 to 2.66 Å, where B had 3 N at 1.44 Å and 2 B at 2.50 Å, and lies 1.3 Å off the site, and one N atom has moved 1.1 Å off its site.", "The defect's own relaxation in DD-RSH-CAM gained 0.53 eV at +2, 0.16 eV at +1, 0.09 eV at 0, 0.26 eV at −1, 0.11 eV at −2 and 0.09 eV at −3.", "At a charge of +1 the defect can capture an electron from the conduction-band bottom, which frees 4.04 eV. The atoms then move, by 1.3 amu^½ Å in mass-weighted distance, and give 0.75 eV to phonons, so the emission peaks at 3.29 eV. Of that relaxation, 0.14 eV is the correction for the cell's size, mostly for the ions' polarisation beyond it. The motion and its forces are only those within the cell. By the forces that set off that motion, the phonons' mean energy is 110 meV, and so the Huang–Rhys factor is 6.8. That makes the band 0.67 eV wide at half its height in the cold, and 0.68 eV at 300 K. The two states' parabolas cross 3.6 eV up, which is the classical barrier to capture without light. Any error in DD-RSH-CAM's gap passes into these energies. Stiff modes rule the phonons' mean energy, so the Huang–Rhys factor is a lower bound. This isn't the light of a transition within Ce's own d or f shells, which wasn't calculated. This hybrid's light, as it's calculated here, wasn't checked against measurement.", "Each layer's mean position in its plane was held, since in a supercell one defect can make whole layers slide, as it couldn't in a large crystal. Where Ce has a partly filled d or f shell, its levels are less sure, since its starting structures and spins come from semilocal functionals, and a hybrid too can misplace such a shell. Spin–orbit coupling is left out, though it is strong in the f shell of Ce."]}, "run_times": ["HSE06 single point, with a search for lower states, in our DFT code, 2 runs (96 atoms): 127 to 2,200 s each on 8 vCPUs (AMD EPYC, Intel Xeon).", "HSE06 relaxation, with a search for lower states, in our DFT code, 9 runs (96 atoms): 59 to 3,197 s each on 8 vCPUs (AMD EPYC, Intel Xeon).", "HSE06 band edges of the host in our DFT code (4 atoms): 4 s on 16 vCPUs (AMD EPYC).", "DD-RSH-CAM single point, with a search for lower states, in our DFT code, 2 runs (96 atoms): 214 to 1,019 s each on 8 vCPUs (AMD EPYC).", "DD-RSH-CAM relaxation, with a search for lower states, in our DFT code, 9 runs (96 atoms): 92 to 5,633 s each on 8 vCPUs (AMD EPYC, Intel Xeon).", "DD-RSH-CAM band edges of the host in our DFT code (4 atoms): 5 s on 16 vCPUs (AMD EPYC).", "HSE06 single point of a reference in our DFT code, 2 runs (1 to 12 atoms): 19 to 41 s each on 8 vCPUs (AMD EPYC).", "r²SCAN+rVV10 single point, with a search for lower states, in our DFT code, 4 runs (96 atoms): 48 to 182 s each on 8 vCPUs (AMD EPYC, Intel Xeon).", "r²SCAN+rVV10 single point of a reference in our DFT code, 2 runs (1 to 12 atoms): 5 to 7 s each on 8 vCPUs (AMD EPYC).", "G₀W₀ of the host in our DFT code (4 atoms): 4 s on 32 vCPUs (AMD EPYC).", "G₀W₀ of a doped supercell in our DFT code (96 atoms): 47 s on 16 vCPUs (Intel Xeon)."]}